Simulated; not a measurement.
{"formula": "C8H4N8", "space_group": "P2_1", "property": "spin–orbit splittings at the band edges", "method": {"name": "r²SCAN with spin–orbit coupling", "program": "dft", "known_error": "In our tests on 11 semiconductors with no atom heavier than tellurium, r²SCAN's split-off energies were typically 5% under the measured ones (in Carrier and Wei, arXiv:cond-mat/0403409), while its gaps are usually too narrow, and its spin splittings have had only one test against measurement (Sakano et al., arXiv:1205.3005)."}, "notes": ["The bands, and so the gap, were made self-consistent with spin–orbit coupling, with no atom moved.", "Coordinates of k are in the reciprocal axes of the conventional cell.", "The remaining notes are on the crystal's structure and ground state.", "In a crystal of molecules, the gap in r²SCAN+rVV10 was typically 35 to 45% narrower than by G₀W₀ in our tests."], "structure": {"cell": {"a": 7.46, "b": 5.052, "c": 11.738, "beta": 104.55}, "sites": [["C", "2a", 0.0247, -0.0008, 0.2511], ["C", "2a", 0.0308, 0.8589, 0.6281], ["C", "2a", 0.0366, 0.3047, 0.8407], ["C", "2a", 0.097, 0.6803, 0.7181], ["C", "2a", 0.1565, 0.3576, 0.4334], ["C", "2a", 0.2135, 1, 0.313], ["C", "2a", 0.2786, 0.1792, 0.4046], ["C", "2a", 0.3262, 0.8048, 0.2776], ["H", "2a", 0.1259, 0.9998, 0.6054], ["H", "2a", 0.2064, 0.494, 0.5057], ["H", "2a", 0.2422, 0.6803, 0.764], ["H", "2a", 0.4229, 0.1756, 0.4527], ["N", "2a", 0.068, 0.6249, 0.1277], ["N", "2a", 0.2236, 0.311, 0.8966], ["N", "2a", 0.2452, 0.6339, 0.1907], ["N", "2a", 0.2859, 0.1187, 0.9591], ["N", "2a", 0.3638, 0.9572, 0.0167], ["N", "2a", 0.373, 0.463, 0.1732], ["N", "2a", 0.4739, 0.0304, 0.7519], ["N", "2a", 0.5037, 0.7403, 0.314]], "relaxed_in": "r²SCAN+rVV10", "starting_structure": "a measured one from the Crystallography Open Database"}, "values": {"r²SCAN_gap_without_the_coupling_eV": 3.16, "r²SCAN_gap_with_the_coupling_eV": 3.16, "valence_top_at": "near k = (0.5, 0.46, 0)", "conduction_bottom_at": "near k = (0.5, 0.38, 0)", "valence_spin_splitting_meV": 0, "conduction_spin_splitting_meV": 0}, "ground_state": {"method": "r²SCAN+rVV10", "program": "dft", "energy_above_hull_meV_per_atom": 402, "magnetic_order": "none"}, "notes_on_the_results": {"notes": ["Without the coupling, neither edge is a threefold level that lies clear of the other bands, so no split-off energy is given.", "Spins at the valence edge: the band's two branches lie within 1 meV of each other. The edge lies 0.052 Å⁻¹ from the zone-boundary point k = (0.5, 0.5, 0), where time reversal makes them meet, and 4.6 meV higher than the band there. That is more than the splitting, so the edge has been moved by something else, and no linear coefficient describes it.", "Spins at the conduction edge: the band's two branches lie within 1 meV of each other. The edge lies 0.155 Å⁻¹ from the zone-boundary point k = (0.5, 0.5, 0), where time reversal makes them meet, and 19 meV lower than the band there. That is more than the splitting, so the edge has been moved by something else, and no linear coefficient describes it."]}, "run_times": {"this_property": ["r²SCAN single point (40 atoms, 24 k-points): 15 s on 4 vCPUs (AMD EPYC).", "r²SCAN single point (40 atoms, 96 k-points): 17 s on 16 vCPUs (AMD EPYC).", "r²SCAN single point with band energies, 3 runs (40 atoms, 24 k-points): from 13 s (bands at 23 k-points) to 25 s (bands at 77 k-points) on 16 vCPUs (AMD EPYC), summing to 55 s.", "r²SCAN+SOC single point with band energies (40 atoms, 24 k-points, with a search for the band edges over many further k-points): 86 s on 16 vCPUs (AMD EPYC).", "Together these used 43 vCPU-minutes."]}}